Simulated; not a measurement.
{"material": "amorphous Fe₆₉Si₁₇B₁₄", "nominal_atomic_percent": {"B": 14.0, "Fe": 69.0, "Si": 17.0}, "how_its_cells_were_made": "The learned potential PET-OMat-S 1.0 cooled 4 melts of about 100 atoms (starting temperature 2300 to 2500 K) at 63 to 68 K/ps, with its pressure corrected to DFT's, to 45% of their starting temperature, and then to 300 K in a few ps. VASP, in r²SCAN at one k-point, with collinear spin from a ferromagnetic start, then relaxed each glass's atoms and volume at 0 K. So fast a quench leaves more disorder than a real glass has, and the composition may really crystallise or unmix.", "cell": "Number 3 of 4. One cell's values scatter about the glass's.", "atoms_in_the_cell": {"B": 14, "Fe": 69, "Si": 17}, "structure": {"method": "A learned potential's quench, relaxed in r²SCAN by VASP.", "cubic_cell_side_angstrom": 10.307, "positions_angstrom": {"B": [[8.2, 0.19, 5.36], [1.46, 7.94, 5.87], [2.41, 0.28, 7.41], [7.46, 9.81, 8.37], [3.91, 5.01, 2.73], [7.29, 8.76, 9.74], [2.92, 6.14, 0.05], [2.86, 4.58, 7.96], [0.06, 7.34, 6.78], [0.89, 8.82, 9.71], [8.64, 2.69, 0.35], [4.68, 6.46, 3.3], [4.17, 9.58, 9.34], [4.75, 0.75, 5.63]], "Fe": [[3.87, 4.07, 9.73], [10.25, 3.26, 4.07], [10.14, 4.15, 1.07], [2.31, 9.9, 5.42], [8.71, 8.02, 8.07], [0.88, 7.87, 3.46], [6.29, 2.75, 0.42], [6.61, 0.81, 6.83], [9.27, 8.4, 0.07], [6.27, 2.41, 3.14], [4.1, 6.39, 8.73], [0.79, 9.24, 7.59], [4.84, 4.57, 7.38], [2.83, 8.14, 9.93], [7.62, 4.76, 1.15], [7.22, 8.81, 6.25], [3.98, 3.31, 3.96], [1.1, 7.07, 8.61], [8.99, 0.14, 7.27], [6.85, 6.23, 7.56], [2.41, 5.24, 4.12], [0.04, 2.68, 9.3], [4.86, 9.11, 5.61], [1.87, 2.98, 2.74], [5.93, 4.71, 3.19], [1.01, 3.66, 6.68], [2.31, 6.1, 6.73], [8.71, 0.79, 3.46], [1.3, 4.79, 9.29], [8.06, 8.27, 3.83], [10.17, 1.19, 5.39], [3.94, 0.94, 3.75], [8.36, 5.26, 3.61], [7.74, 1.63, 8.98], [9.86, 0.27, 9.64], [7.1, 3.62, 7.34], [4.33, 0.44, 7.64], [1.01, 6.89, 0.82], [0.06, 1.6, 1.42], [0.97, 0.41, 3.45], [3.92, 9.67, 1.13], [8.4, 4.15, 9.22], [2.11, 0.27, 9.48], [5.34, 2.66, 5.75], [5.29, 7.99, 0.33], [9.79, 5.48, 7.61], [4.18, 3.06, 1.67], [3.19, 7.42, 4.75], [7.77, 2.47, 4.99], [7.25, 6.75, 10.06], [9.09, 6.91, 1.96], [6.04, 0.13, 9.81], [0.35, 6.09, 5.09], [9.14, 2.57, 7.12], [4.96, 5.58, 1.0], [9.85, 8.95, 5.38], [3.19, 8.55, 7.45], [8.46, 6.73, 5.81], [3.15, 7.14, 2.07], [1.35, 9.3, 1.34], [6.39, 0.23, 4.28], [8.02, 0.83, 1.06], [7.21, 8.96, 1.57], [2.74, 2.48, 8.17], [6.14, 6.99, 4.65], [5.2, 8.61, 3.07], [5.73, 8.46, 8.18], [2.36, 4.86, 1.41], [4.1, 1.47, 10.14]], "Si": [[5.67, 0.64, 1.83], [6.71, 6.77, 2.26], [2.04, 2.11, 4.96], [8.47, 2.95, 2.49], [6.51, 4.84, 5.44], [2.88, 9.21, 3.22], [4.73, 6.86, 6.5], [9.02, 4.4, 5.74], [0.52, 5.48, 2.82], [1.99, 2.83, 0.25], [2.5, 1.01, 1.69], [9.54, 9.4, 2.19], [9.49, 6.06, 9.92], [3.21, 3.98, 5.97], [5.38, 2.41, 8.4], [0.74, 1.34, 7.59], [6.11, 4.8, 9.36]]}}, "density": {"method": "The volume that VASP's r²SCAN gave after the learned potential's quench.", "known_error": "Against 31 measured amorphous metals it was 3% high on average, and its root-mean-square error in a change was 9%.", "g_per_cm3": 6.8}}